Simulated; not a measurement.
{"formula": "Bi2S3", "space_group": "Pnma", "property": "doping limits", "method": {"name": "r²SCAN+rVV10 supercells of the charged native defects, at one k-point, corrected for their size, and set against HSE06's band edges", "program": "VASP 6.6.1, with our DFT code for the band edges and the permittivity, and pydefect 0.10.1 for the correction", "known_error": "Where two crystals' limits differed by 0.75 eV or more, the one with the lower value had reached the higher measured carrier density in 26 of 26 p-type pairs, mostly against three oxides, and 36 of 47 n-type ones, and in wide gaps the limits can be too hopeful by 0.7 eV or more."}, "notes": ["The limits are from vacancies of Bi and S; interstitial Bi and S; the antisites S on Bi and Bi on S. Net charges are in brackets, with any spin. With its electrons paired, each is taken at its usual charges. Unpaired electrons are tried where one of those states has a level for them. A listed state needn't be the defect's stable one anywhere in the gap, and at a high charge may include carriers that the host traps beside it. The supercell has 60 atoms, and its images lie 11.1 Å apart. There, at one mean-value k-point, away from Γ, VASP relaxed 35 defect structures with PBEsol, and then, with r²SCAN+rVV10, each defect's best at each charge that it held. A relaxation stops, often at its first step in the second functional, once it is predicted to gain under 4 meV more in the first or 8 meV in the second, and that gain is counted. One that runs out of steps may have up to 50 meV left. The size correction (after Kumagai and Oba) uses a static permittivity of 19 to 95 by axis.", "A limit is the Fermi level at which the first of these native defects costs nothing, and says nothing of whether a dopant dissolves or is shallow.", "The remaining notes are on the crystal's structure and ground state.", "Without spin–orbit coupling, the gap in r²SCAN+rVV10 of a compound of Pb, Bi or Po can be far wider than the real one, as it is in PbTe and Bi₂Te₃.", "With spin–orbit coupling a gap in r²SCAN+rVV10 is usually too narrow, so it needn't be nearer the real one than the gap without."], "caution": "The crystal's structure or ground state is in some doubt; see the notes after the results.", "structure": {"cell": {"a": 11.361, "b": 3.987, "c": 11.076}, "sites": [["Bi", "4c", 0.0133, 0.25, 0.1743], ["Bi", "4c", 0.3393, 0.25, 0.9672], ["S", "4c", 0.0491, 0.25, 0.6286], ["S", "4c", 0.2141, 0.25, 0.3067], ["S", "4c", 0.3784, 0.25, 0.5572]], "relaxed_in": "r²SCAN+rVV10", "starting_structure": "a measured one from the Crystallography Open Database"}, "values": {"host_band_gap_eV": 1.99, "p_type_limit_above_valence_band_eV": 0.58, "n_type_limit_below_conduction_band_eV": 0.11, "growth_for_these_limits": "the best for each doping"}, "ground_state": {"method": "r²SCAN+rVV10", "program": "our DFT code", "energy_above_hull_meV_per_atom": 0, "magnetic_order": "none"}, "notes_on_the_results": {"notes": ["Aligned by the mean electrostatic potential, HSE06's valence-band top lies 0.29 eV below r²SCAN+rVV10's, and its conduction-band bottom 0.09 eV above r²SCAN+rVV10's, whose gap is 1.60 eV with the supercell's settings. These values leave out spin–orbit coupling, which narrows the ground state's gap by 0.47 eV. The chemical potentials are bounded by the crystal's competing phases, calculated in our DFT code with r²SCAN+rVV10 at 0 K. Any lower form of its own formula is ignored.", "p-type limit: 0.58 eV, counted from the valence-band top into the gap. With the Fermi level there, the S vacancy (2+) costs nothing. This is in the growth that favours p-type doping most, with chemical potentials, counted from the elements at 0 K, of −1.13 eV for Bi and 0.00 eV for S, in equilibrium with elemental S.", "In that growth, with the Fermi level at the valence-band top, the formation energies, in the order in which the donors would pin it, are −1.17 eV for the S vacancy (2+), −1.42 eV for interstitial Bi (4+, spin 1/2), −1.43 eV for interstitial Bi (5+), −0.84 eV for interstitial Bi (3+), −1.65 eV for interstitial Bi (6+, spin 1/2), 0.06 eV for S on Bi (2+, spin 1/2), 0.05 eV for S on Bi (+) and 0.76 eV for interstitial Bi (2+, spin 1/2). Where a defect costs more at a greater charge, by these energies it never takes that charge with the Fermi level in the gap. Around the S vacancy (2+), its 3 nearest Bi (at first 2.71 to 2.74 Å away) move about 0.35 Å outwards.", "n-type limit: 0.11 eV, counted from the conduction-band bottom into the gap. With the Fermi level there, the Bi vacancy (3−) costs nothing. By HSE06's edges that is too near the edge to tell whether n-type doping is hindered. This is in the growth that favours n-type doping most, with chemical potentials, counted from the elements at 0 K, of 0.00 eV for Bi and −0.76 eV for S, in equilibrium with elemental Bi.", "In that growth, with the Fermi level at the conduction-band bottom, the formation energies, in the order in which the acceptors would pin it, are −0.32 eV for the Bi vacancy (3−), 0.37 eV for the S vacancy (2−), 1.19 eV for interstitial S (2−), 0.60 eV for Bi on S (−), 1.54 eV for the Bi vacancy (2−, spin 1/2), 0.95 eV for the S vacancy (−, spin 1/2) and 2.10 eV for interstitial S (−, spin 1/2). Around the Bi vacancy (3−), its 6 nearest S (at first 2.68 to 3.04 Å away) move by up to 0.3 Å outwards and 0.2 Å inwards.", "A hole or an electron in a wide orbital that is made of a band's own states is taken to move with that band's edge from r²SCAN to HSE06. The formation energies above include that change, which is 0.29 eV for interstitial Bi (6+, spin 1/2), 0.29 eV for S on Bi (2+, spin 1/2) and 0.29 eV for the Bi vacancy (2−, spin 1/2).", "The remaining notes are on the crystal's structure and ground state.", "Only estimates put some other structures of this formula higher, so one may still be lower. They rest partly on a stored DFT result in ABINIT's r²SCAN, shifted by a fit to the scale of our DFT code's r²SCAN+rVV10, and partly on a structure that a learned potential relaxed, and DFT didn't."]}, "run_times": {"this_property": ["Our DFT code, r²SCAN single point, 2 runs (20 atoms): 8 s (20 k-points) and 15 s (90 k-points) on 4 vCPUs (AMD EPYC).", "Our DFT code, r²SCAN single point with band energies, 3 runs (20 atoms, 20 k-points): from 5 s (bands at 22 k-points) to 7 s (bands at 44 k-points) on 16 vCPUs (AMD EPYC), summing to 19 s.", "Our DFT code, r²SCAN single point with band energies, 3 runs (20 atoms): from 9 s (20 k-points, bands at 10 k-points) to 18 s (48 k-points, bands at 4 k-points) on 4 vCPUs (AMD EPYC), summing to 36 s.", "Our DFT code, HSE06 single point with band energies (20 atoms, 24 k-points, bands at 5 k-points): 73 s on 32 vCPUs (AMD EPYC).", "Our DFT code, r²SCAN DFPT Γ-point phonons, permittivity and Born charges with their ground state (20 atoms, 32 k-points, 108-point k-mesh for the density and further k-points of its own for the field's response): 1.8 min on 16 vCPUs (AMD EPYC).", "pydefect, finite-size charge corrections, 50 runs: 2 to 4 s each on 4 vCPUs, summing to 2.0 min.", "Its runs, timed or not, include those on the perfect crystal, and any on an element, but not those behind its hull of competing phases."]}}